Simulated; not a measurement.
{"formula": "CsCaAsI6", "space_group": "P312", "property": "orbital make-up of the electronic states", "method": {"name": "r²SCAN+rVV10, with Löwdin's projections of the states", "program": "our DFT code", "known_error": "In our tests on 61 crystals, our DFT code and VASP agreed within 0.05 eV on a centre and 1 point on a share nine times in ten, but another choice of orbitals often changes a share by 10 to 60% of itself, and typically moves a centre by 0.1 eV, or by 0.3 for an early metal's d and 0.7 for a metal's p."}, "notes": ["Our DFT code projects the states on free atoms' orbitals, made orthogonal by Löwdin's method, and our own script averages over energy, so counts and shares are approximate.", "A shell's centre is the mean energy of the middle 80% of its filled states, over all its element's atoms, and its marks are the means around their 10% and 90% points. Its count includes its share of the bonds, so a formally empty shell has one too.", "Energies are from the valence-band top, and states are counted down to −17 eV. A shell may have gaps between its marks, so its centre is a mean and needn't be a level. Weight in a distant band can pull a mark far out, and the centre too.", "The shares of the highest filled and the lowest empty state are means over any states that are degenerate with them. Those within 0.3 eV can differ, since a flatter band nearby can outweigh that state.", "The rest of the states lies in shells that aren't named, such as most elements' outer s, or in no orbital, as between the atoms. Most metals' empty p shells aren't projected on, so their neighbours' counts and shares take in part of that weight.", "The empty d shell of Ca is projected on for the shares, and not for the counts.", "The empty d shell of Cs isn't projected on, so the other atoms' shares take in part of that weight.", "The d shell of Ca is wide enough to take in part of the neighbours' states, so its weight in the filled states can be too high.", "These states are calculated without spin–orbit coupling, which would split Cs 5p and I 5p.", "The remaining notes are on the crystal's structure and ground state.", "The gap of a halide in r²SCAN+rVV10 is typically 25 to 35% too narrow, by our tests.", "With spin–orbit coupling a gap in r²SCAN+rVV10 is usually too narrow, so it needn't be nearer the real one than the gap without."], "structure": {"cell": {"a": 7.696, "c": 8.429}, "sites": [["Cs", "1a", 0, 0, 0], ["Ca", "1d", "1/3", "2/3", 0.5], ["As", "1f", "2/3", "1/3", 0.5], ["I", "6l", 0.375, 0.0223, 0.7018]], "relaxed_in": "r²SCAN+rVV10", "starting_structure": "a calculated one from the Alexandria database"}, "values": {"filled_shells": {"Cs 5p": {"electrons_per_atom": 6.0, "centre_eV": -7.25, "lower_mark_eV": -7.3, "upper_mark_eV": -7.2}, "As 4s": {"electrons_per_atom": 2.0, "centre_eV": -9.68, "lower_mark_eV": -12.6, "upper_mark_eV": -2.1}, "As 4p": {"electrons_per_atom": 2.6, "centre_eV": null, "lower_mark_eV": null, "upper_mark_eV": -2.7}, "I 5p": {"electrons_per_atom": 5.4, "centre_eV": -0.97, "lower_mark_eV": -2.8, "upper_mark_eV": -0.1}}, "shares_within_0.3_eV_of_the_valence_band_top_percent": {"I 5p": 94, "As 4s": 3, "Ca 3d": 1, "the rest": 1}, "shares_within_0.3_eV_of_the_conduction_band_bottom_percent": {"As 4p": 50, "I 5p": 37, "Ca 3d": 3, "the rest": 10}, "shares_of_the_highest_filled_state_percent": {"I 5p": 92, "As 4s": 7, "the rest": 1}, "shares_of_the_lowest_empty_state_percent": {"As 4p": 51, "I 5p": 35, "Ca 3d": 4, "the rest": 11}}, "ground_state": {"method": "r²SCAN+rVV10", "program": "our DFT code", "energy_above_hull_meV_per_atom": 86, "magnetic_order": "none"}, "notes_on_the_results": {"notes": ["Part of As 4p lies far down, among the s bands, which pull its lower mark down to −9.1 eV, and can pull its centre too, which comes out at −3.53 eV, so neither is given as a value.", "The highest energy at which Cs 5p holds most of the states is −7.19 eV, and the next band begins 3.90 eV above that."]}, "run_times": {"this_property": ["Our DFT code, r²SCAN+rVV10 single point with density of states, 2 runs (9 atoms, 48 k-points, 567-point k-mesh for the density of states): 51 s to 2.1 min each on 16 vCPUs (Intel Xeon).", "Of these, the runs added for the analysis of the shells (methods run: r²SCAN+rVV10) used 14 vCPU-minutes.", "Of these, the runs added for the analysis of the band edges (methods run: r²SCAN+rVV10) used 34 vCPU-minutes.", "A calculation may also rest on runs that weren't added for it."]}}